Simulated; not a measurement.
{"formula": "LiSr2Ge3", "space_group": "Pnnm", "property": "Bader charges", "method": {"name": "r²SCAN, with Bader's analysis of the density", "program": "our DFT code", "known_error": "In our tests on over 100 crystals, our DFT code's and VASP's mean charges of an element differed by 0.01 e in the median, and by about 0.3 e at most, in perchlorates, where our DFT code's match a calculation with all the electrons."}, "notes": ["Sites are numbered by element in the order of the structure's list, and are given only where an element's atoms differ by 0.05 e or more.", "A Bader charge is not an oxidation state: in a salt it's usually smaller, and in an alloy it also counts how the atoms share the space.", "Our own script averages the atoms' charges, and gives any maximum of the density on a bond between two like atoms of a non-metal or metalloid to those atoms.", "Electrons between the atoms, as in an electride, count as an atom's unless the density has a maximum there."], "values": {"mean_charges_e": {"Li": 0.86, "Sr": 1.35, "Ge": -1.19}, "charges_of_unlike_sites_e": {"Sr1": 1.38, "Sr2": 1.32, "Ge1": -1.23, "Ge2": -1.18, "Ge3": -1.15}, "mean_basin_volumes_Å3": {"Li": 4.2, "Sr": 20.7, "Ge": 35.4}}, "structure": {"cell": {"a": 11.103, "b": 11.853, "c": 4.615}, "sites": [["Li", "4g", 0.1403, 0.2142, 0], ["Sr", "4g", 0.1788, 0.928, 0], ["Sr", "4g", 0.4502, 0.1507, 0], ["Ge", "4g", 0.1095, 0.4585, 0], ["Ge", "4g", 0.2463, 0.6354, 0], ["Ge", "4g", 0.4669, 0.5996, 0]], "relaxed_in": "r²SCAN", "starting_structure": "a calculated one from the Materials Project"}, "ground_state": {"method": "r²SCAN", "program": "our DFT code", "energy_above_hull_meV_per_atom": 0, "magnetic_order": "none"}, "run_times": {"this_property": ["Our DFT code, r²SCAN single point with Bader charges (24 atoms, 144 k-points): 27 s on 16 vCPUs (AMD EPYC)."]}}